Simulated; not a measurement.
{"step": "Ru(tmm)* → Ru(CH2C(CH)CH2)* + H*", "abbreviations": {"tmm": "trimethylenemethane, C4H6"}, "face": "RuAl(100)", "about": "Part of a network of reactions for the thermal atomic layer deposition of RuAl on itself. The slab was cut from the crystal at rev-vdW-DF2's lattice (a = 2.993 Å), and is 8.8 Å thick, with its lowest 57% of atoms held and Al outermost. In rev-vdW-DF2 it had the lowest surface energy of 8 endings of 5 low-index faces that aren't polar, each in its smallest cell, at chemical potentials midway between those of the film's equilibria with its two neighbouring solids. In rev-vdW-DF2's tests of this slab with Cl, CO and an adatom, a finer k-mesh than the energies' moved an energy of adsorption by up to 0.02 eV (0.9%), a wider cell (where the site was the same) by 0.02 eV (0.9%), and more held layers by 0.02 eV (1.2%), where the percentages are of those energies' mean size.", "method": "Plane-wave PAW DFT in our DFT code. rev-vdW-DF2 made the structures and vibrations, from starts that learned potentials proposed, and r²SCAN+rVV10, optB88-vdW and RPBE are single points on those structures. optB88-vdW is close kin to rev-vdW-DF2, so their agreement shows little, and RPBE has no dispersion, so it binds large fragments too weakly. A star marks what is adsorbed. Each fragment is alone in its cell on a clean face, where a film that grows is crowded and rough. Energies are electronic, with no zero-point energy unless they say so. The slab is Al48Ru36, with its lowest 48 atoms held, in a cell of 1.07 nm² by 27.5 Å, with a dipole correction. Its k-mesh is 2×2 shifted for structures and 3×3 for energies, which are extrapolated from a Gaussian smearing of 0.2 eV. Each energy had a search for lower electronic states. rev-vdW-DF2's also tested for a magnet, and the other methods have spin only where it found one. Wavenumbers are with the slab held still, so by the reduced mass the stretch of a bond to one of its atoms is too low, by up to about half where that atom is much the lighter. Reactants and products are each at their lowest found, and apart, from runs that aren't among those timed here. Atoms count as bonded within 1.22 times the sum of their covalent radii plus 0.1 Å, and hollows of different stacking aren't told apart.", "search": "The learned potential PET-MAD began 18 scans and 40 guesses with the bonds half made, and refined the lowest, which it also tried at 24 other places. Another learned potential climbed from 32 copies of the lowest tops. DFT tried 2 of the lowest paths, and a lower one may exist. Moves between sites and conformers are taken to be faster than the step. One calculator jumped between all these structures, which is the likely cause of any warning on its trajectory's energy.", "known_errors": ["Against 15 barriers of small molecules on Ru, Rh, Ir and NiAl, derived from measurements (three are those of functionals that match molecular beams, one of them RPBE), the mean absolute error was 0.41 eV (46% of the mean size) in rev-vdW-DF2, 0.50 (55%) in r²SCAN+rVV10, 0.35 (39%) in optB88-vdW and 0.16 (18%) in RPBE. On average rev-vdW-DF2 put the 7 from the gas 0.56 eV (77%) too low, the 5 splittings on the surface 0.29 eV (31%) too low and the 3 recombinations 0.28 eV (22%) too high. In rev-vdW-DF2, 29 differences between them of over 0.2 eV (0.87 on average) were 58% off, and 86% had the right sign. So rev-vdW-DF2 missed our pass mark (0.2 eV and 25%, with differences under 50% off and 85% right in sign). RPBE met it. Trends between faces are barely tested. No measured case had a halogen, a precursor or a large ligand, or was on Mo or a silicide.", "In all 26 whole reactions that were checked against tabulated enthalpies (of metal halides, carbonyls and RuO₄), all four methods put the way from the gaseous precursor to the film too far uphill, by a mean 1.6 to 1.9 eV a molecule (47% to 57% of the mean size). Their spread doesn't show this error, and how it's shared among the steps is unknown.", "A random 162 steps were searched again on PET-MAD alone, about three times as hard and from another seed. In rev-vdW-DF2 its top was over 0.1 eV lower (about 14% of a typical barrier) in 24, and that much higher in 11. Only 10 of the lower ones were converged saddles that lead to the products, and those were at most 0.5 eV lower.", "As a test of the program alone, VASP made r²SCAN+rVV10 single points on the same structures for 1099 steps of smaller fragments without spin. Its barriers differed from our DFT code's by a mean 0.004 eV (0.6% of their mean size), and by at most 0.03."], "outcome": "The top is a saddle that was converged on DFT's forces, with a negative curvature along its mode. DFT relaxations from its two sides gave the structures before and after it. Those could stop at 0.05 eV/Å, so either may be a shelf and no true minimum.", "top_above_the_reactants_eV": {"rev-vdW-DF2": 1.69, "r²SCAN+rVV10": 1.81, "optB88-vdW": 1.74, "RPBE": 1.77, "range": "0.12 eV, 7% of their mean size (0.12 eV without RPBE)"}, "reaction_energy_eV": {"rev-vdW-DF2": 0.76, "r²SCAN+rVV10": 1.13, "optB88-vdW": 0.59, "RPBE": 0.82, "range": "0.54 eV, 65% of their mean size (0.54 eV without RPBE)", "signs": "agree"}, "rates": {"about": "By transition-state theory, at kT/h over the highest in free energy of the top and the two sides, with no tunnelling, diffusion or count of equivalent paths. Where two fragments meet, a constant is per site, and is to be multiplied by both coverages. The adsorbate's atoms vibrate harmonically on a rigid slab, with imaginary modes and those under 50 cm⁻¹ raised to that, which understates the entropy of what is loosely bound.", "°C": [200, 300, 400], "forward": {"rev-vdW-DF2_zero_point_change_to_the_top_eV": -0.18, "rev-vdW-DF2_prefactor_over_the_top_at_300_°C_per_s": "1.7e+12", "log10_rate_constant_per_s": {"rev-vdW-DF2": [-4.0, -1.1, 0.9], "r²SCAN+rVV10": [-5.2, -2.1, 0.1], "optB88-vdW": [-4.5, -1.5, 0.6], "RPBE": [-4.8, -1.8, 0.3], "range": [1.2, 1.0, 0.8], "range_without_RPBE": [1.2, 1.0, 0.8]}}, "backward": {"rev-vdW-DF2_zero_point_change_to_the_top_eV": 0.03, "rev-vdW-DF2_prefactor_over_the_top_at_300_°C_per_s": "1.4e+13", "log10_rate_constant_per_s": {"rev-vdW-DF2": [2.8, 4.6, 5.9], "r²SCAN+rVV10": [5.6, 6.9, 7.9], "optB88-vdW": [0.6, 2.8, 4.3], "RPBE": [2.7, 4.5, 5.8], "range": [5.0, 4.1, 3.6], "range_without_RPBE": [5.0, 4.1, 3.6]}}}, "in_rev-vdW-DF2": {"apart": {"Ru(tmm)*": "Ru to 4 Al and 1 Ru", "Ru(CH2C(CH)CH2)*": "Ru to 4 Al and 1 Ru; C to 1 Al (×3)", "H*": "H to 1 Al"}, "along_the_path": {"before": {"eV_against_the_top_on_the_structures_mesh": -1.71, "parting_C9–H10_Å": 1.09, "bonded": "Ru to 4 Al and 1 Ru"}, "top": {"eV_against_the_top_on_the_structures_mesh": 0.0, "parting_C9–H10_Å": 1.4, "bonded": "Ru to 4 Al and 1 Ru; C to 1 Al (×2)"}, "after": {"eV_against_the_top_on_the_structures_mesh": -1.23, "parting_C9–H10_Å": 3.02, "bonded": "Ru to 4 Al and 1 Ru; C to 1 Al (×2); H to 1 Al"}}, "at_the_top": {"bonds_to_the_slab_Å": {"Ru1–Al(s)": [2.44, 2.45, 2.63, 2.75], "Ru1–Ru(s)": [2.94], "C6–Al(s)": [2.35], "C9–Al(s)": [2.06]}, "own_bonds_Å": {"Ru1–C2": 2.29, "Ru1–C5": 2.04, "C2–C5": 1.43, "Ru1–C6": 2.36, "C5–C6": 1.45, "Ru1–C9": 2.26, "C5–C9": 1.49, "Ru1–H10": 1.75, "C9–H10": 1.4}, "bader_charge_e": -2.26, "bader_charges_e": {"Ru1": -0.95, "C2": -0.15, "C5": -0.08, "C6": -0.41, "C9": -0.68}, "work_function_eV": {"clean": 3.36, "with_it": 3.94}, "d_band_centre_of_the_bonded_atoms_when_clean_eV": -1.24, "largest_move_of_a_slab_atom_Å": 0.32, "wavenumbers_cm-1": "704i 87 108 120 142 164 212 277 315 413 446 537 677 691 716 781 813 866 913 964 1003 1044 1102 1271 1303 1398 1443 1636 2930 2945 3036 3056 3124", "structure_Å": "Ru1 0.00 0.00 1.57; C2 0.12 -0.12 3.85; H3 0.51 0.77 4.35; H4 -0.76 -0.57 4.30; C5 1.01 -0.93 3.08; C6 2.16 -0.28 2.48; H7 2.56 0.59 3.02; H8 2.93 -0.97 2.12; C9 0.43 -2.09 2.33; H10 -0.79 -1.50 2.00; H11 -0.17 -2.78 2.95; Ru(s) 0.29 -0.27 -1.34; Al(s) -1.80 -0.73 0.08; Al(s) 0.75 -2.33 0.31; Al(s) 2.22 0.19 0.18; Al(s) -0.03 1.96 0.11"}}, "run_times": ["a search for a fragment's poses with the learned potential PET-MAD (95 atoms): 488 s on 16 vCPUs (AMD EPYC).", "a search for a step's saddles with the learned potential PET-MAD (95 atoms): 1,140 s on 16 vCPUs (AMD EPYC).", "rev-vdW-DF2 search for a saddle and its ends in our DFT code, with the learned potential PET-MAD choosing the steps, 2 runs (95 atoms): 618 to 637 s each on 16 vCPUs (AMD EPYC).", "rev-vdW-DF2 relaxation of a slab in our DFT code (84 atoms): 28 s on 16 vCPUs (AMD EPYC).", "rev-vdW-DF2 single point on a slab in our DFT code, with a search for lower electronic states, 3 runs (84 to 95 atoms): 16 to 310 s each on 16 vCPUs (AMD EPYC).", "r²SCAN+rVV10 single point on a slab in our DFT code, with a search for lower electronic states, 2 runs (84 to 95 atoms): 105 to 197 s each on 16 vCPUs (AMD EPYC).", "optB88-vdW single point on a slab in our DFT code, with a search for lower electronic states, 2 runs (84 to 95 atoms): 30 to 57 s each on 16 vCPUs (AMD EPYC).", "RPBE single point on a slab in our DFT code, with a search for lower electronic states, 2 runs (84 to 95 atoms): 25 to 47 s each on 16 vCPUs (AMD EPYC).", "searches for saddles and their ends with a learned potential, and not DFT (95 atoms): 15 s on one shared H100.", "rev-vdW-DF2 force constants of an adsorbate by finite differences in our DFT code, 2 runs (95 atoms): 472 to 499 s each on 16 vCPUs (AMD EPYC)."]}